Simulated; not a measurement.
{"formula": "CuI", "space_group": "P6_3mc", "property": "Raman spectrum", "method": {"name": "harmonic modes at Γ, from force constants by displacements in r²SCAN+rVV10, and Born charges and Raman tensors by perturbation theory in r²SCAN, with Placzek's formula for a powder's areas at 532 nm and 300 K, off resonance", "program": "The DFT code, with our own scripts for the modes, their symmetries and their areas", "known_error": "In our tests on 40 insulators, half of 110 measured Raman lines were met within 1.4%, and nine in ten within 7%; the line of largest area was the one that is measured strongest in 8 of 10 crystals (whose spectra we took from memory), and no efficiency was set against a measured one."}, "notes": ["Strongest means of largest area. Widths aren't calculated, and a narrow line may stand taller.", "Only a few kinds of bond are examined in naming a mode's motion, so it may also stretch others.", "Polar modes are given at their transverse frequencies, with only the Raman area that is scattered within about 15 cm⁻¹ of those. Their longitudinal and oblique waves scatter at other frequencies, and are left out of the lines, the total and the shares.", "Copper's filled 3d levels lie too high in r²SCAN, which often makes the gap far too narrow, so the electrons' response may be several times too large.", "Stability away from Γ wasn't calculated.", "The values leave out spin–orbit coupling.", "The remaining notes are on the crystal's structure and ground state.", "r²SCAN binds monovalent Cu in halides too weakly against divalent Cu and the metal, by 0.3 to 0.5 eV for each Cu atom in our tests against measurement. So it makes the real CuCl, CuBr and CuI unstable, and halides with less Cu too stable.", "r²SCAN+rVV10 puts Cu's and Ag's filled d levels too high, so such a compound's gap is typically 1 to 2 eV too narrow, and can close.", "With spin–orbit coupling a gap in r²SCAN+rVV10 is usually too narrow, so it needn't be nearer the real one than the gap without."], "caution": "Some of these results are doubtful; see the notes after them.", "values": {"lines_allowed_by_symmetry": 4, "strongest_line_cm-1": 141, "strongest_line_percent_of_area": 46, "strongest_line_efficiency_1e-9_per_cm_per_sr": 410, "total_efficiency_1e-9_per_cm_per_sr": 890, "lines": [{"frequency_cm-1": 35, "symmetry": "E2", "area_percent_of_strongest": null, "kinetic_energy_and_motion": "I 59%, Cu 41%"}, {"frequency_cm-1": 139, "symmetry": "E1", "area_percent_of_strongest": 63, "kinetic_energy_and_motion": "Cu 67%, I 33%; stretches Cu–I"}, {"frequency_cm-1": 141, "symmetry": "E2", "area_percent_of_strongest": 100, "kinetic_energy_and_motion": "Cu 59%, I 41%; stretches Cu–I"}, {"frequency_cm-1": 143, "symmetry": "A1", "area_percent_of_strongest": 54, "kinetic_energy_and_motion": "Cu 67%, I 33%; stretches Cu–I"}], "optical_modes_by_where_symmetry_allows_them": {"Raman": "2E2", "Raman and infrared": "A1 + E1", "neither Raman nor infrared": "2B1"}, "mean_electronic_permittivity": 5.68}, "measured": ["Measured on CuI (zincblende, F-43m): electronic permittivity 5.5.", "Measured on CuI (F-43m): electronic permittivity 4.84.", "Measured on CuI (F-43m): electronic permittivity 5.5 (optical dielectric constant)."], "structure": {"cell": {"a": 4.212, "c": 6.958}, "sites": [["Cu", "2b", "1/3", "2/3", 0], ["I", "2b", "1/3", "2/3", 0.3711]], "relaxed_in": "r²SCAN+rVV10", "starting_structure": "a calculated one from the Materials Project"}, "ground_state": {"method": "r²SCAN+rVV10", "program": "dft", "energy_above_hull_meV_per_atom": 28, "magnetic_order": "none"}, "notes_on_the_results": {"notes": ["Its lines under 50 cm⁻¹ aren't counted among the strongest, in the shares or in the efficiencies. They lie close to the laser's own line, and their areas go nearly as the inverse square of an unsure frequency. As calculated, and in percent of the strongest line above 50 cm⁻¹, the area is under 1 at 35 cm⁻¹.", "A spectrum might not resolve the strongest and the line at 139.2 cm⁻¹. As one line, they would have an efficiency of 668 × 10⁻⁹ per cm and steradian, but only vibrations that symmetry makes equal count as one line here.", "With a least direct gap of only 1.73 eV in r²SCAN+rVV10, the Raman strengths are rough, and in our test a gap of 1.2 eV gave ZnO the wrong strongest line. They grow fast as a gap narrows, so any error in the gap shows in them, and a laser of 2.33 eV that is near the real gap, or above it, gives other strengths, by resonance.", "The remaining notes are on the crystal's structure and ground state.", "Another structure of this formula, one from the Materials Project in space group P3m1, lies 14 meV per atom below the crystal."]}, "run_times": {"this_property": ["r²SCAN+rVV10 finite-difference Γ-point phonons with their ground state (4 atoms, 196 k-points): 32 s on 4 vCPUs (AMD EPYC).", "r²SCAN DFPT permittivity and Born charges with their ground state (4 atoms, 196 k-points, further k-points of its own for the field's response): 34 s on 4 vCPUs (AMD EPYC).", "r²SCAN DFPT Raman tensors and χ⁽²⁾ with their ground state (4 atoms, 144 k-points, 486-point k-mesh for the density and further k-points of its own for the field's response): 2.1 min on 16 vCPUs (Intel Xeon).", "Together these used 39 vCPU-minutes."]}}